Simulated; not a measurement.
{"film": "RuSi", "face": "CsCl-type RuSi(110)", "precursor": "Ru(acac)2(CO)2", "co_reactants": ["SiH3N(CH3)2"], "abbreviations": {"Hacac": "acetylacetone (enol), C5H8O2", "acac": "acetylacetonate, C5H7O2"}, "about": "A calculated cycle of thermal atomic layer deposition (ALD), in growth on one face of the film itself, so it says nothing of nucleation on another material. Its values are calculated, and use a measurement only where they say so. The precursor and the process may never have been tried, and volatility wasn't calculated. * marks an adsorbed species, (g) a gas and (s) a solid. Formulas show which atoms are joined, and no multiple bonds.", "caveat": "In rev-vdW-DF2's tests of this slab with Cl, CO and an adatom, a finer k-mesh than the energies' moved an energy of adsorption by up to 0.03 eV (1.5%), a wider cell (where the site was the same) by 0.02 eV (1.1%), and more held layers by 0.04 eV (2.2%), where the percentages are of those energies' mean size. The film is taken to be this form of the crystal, though it may grow in another, or be amorphous.", "series": ["Thermal ALD on CsCl-type RuSi(110) with SiH3N(CH3)2, in which the metal's precursor changes", "Thermal ALD on CsCl-type RuSi(110) from Ru(acac)2(CO)2, in which the co-reactant changes", "Thermal ALD from Ru(acac)2(CO)2 and SiH3N(CH3)2, in which the film or its face changes"], "conditions": "Ru(acac)2(CO)2 at 10 Pa for 2 s, then SiH3N(CH3)2 at 100 Pa for 10 s, each followed by 5 s in vacuum.", "method": {"slab": "The slab was cut from the crystal at rev-vdW-DF2's lattice (a = 2.931 Å), and is 6.3 Å thick, with its lowest 50% of atoms held and Ru and Si outermost. In rev-vdW-DF2 it had the lowest surface energy of 8 endings of 5 low-index faces that aren't polar, each in its smallest cell, at chemical potentials midway between those of the film's equilibria with its two neighbouring solids.", "dft": "Plane-wave PAW DFT in our DFT code. Each adsorbed fragment and each step was calculated alone on a slab about 11 to 14 Å wide. Learned potentials proposed poses and paths, and rev-vdW-DF2 gave the structures and the adsorbates' harmonic vibrations. r²SCAN+rVV10, optB88-vdW and RPBE are single points on those. optB88-vdW is close kin to rev-vdW-DF2, so their agreement shows little. RPBE has no dispersion, and can leave a molecule unbound on those structures, which acts as a false barrier to its landing, so its kinetics means little for bulky precursors.", "network": "The steps were listed by rule: the loss of each ligand, the scissions of small fragments, chosen transfers of H and of ligands, and the ways to volatile products. A step outside that list may be faster. A metal complex or silane that any of our cycles doses is taken only in the pose in which it lands, even where a step makes it on the face. Some have a form that is lower by 0.2 to about 2 eV, so such a step can be far too slow. A larger ligand breaks down only by the one or two routes that a rough search with the learned potential PET-MAD found easiest, and takes H in one order. That choice matters: for one Ru precursor, adding other cycles' carbon fragments cut the growth 7 to 600 times, and the precursor's own deposition thousands of times.", "rates": "Harmonic transition-state theory, on the adsorbates' own modes less a saddle's lowest, with those under 50 cm⁻¹ raised to that, and ideal gases with their full entropy. There's no tunnelling, and equivalent paths count once. Diffusion and a molecule's landing in its adsorbed state are assumed to have no barrier. An atom joins or leaves a solid, with no barrier, as a bare adatom. On a flat face a lone one usually lies well above the solid, so the last ligand may leave more easily at a real step or island. A metal atom can also do so with one of the face's O, as at a kink, and in a further run with one halogen. Either can give etching, which may or may not be real. Where DFT's layers of a compound film's own elements, or of Al or Zn, gather into islands, atoms also pass straight between those and the solids, which can speed etching as well as growth, though a step's values are a lone adatom's. Other atoms first have to leave theirs.", "simulation": "Our own mean-field rate equations, with 15 sites a nm² and nothing fitted to measurements, ran from the clean face for up to 100 cycles. Residues can go on building up for thousands, so even a growth that isn't marked as still changing may later fall, or stop. By-products never return, one with a metal, Si or B but no C or H leaves no faster than its vapour pressure in that functional allows (where it isn't also a reactant, and the calculated solids and 100 Pa of O2 can make it up; RPBE's is often many powers of ten above the others', and can give false etching), and the face keeps its structure. In a cycle, residues stay on top and block the face, and a solid that their chemical potentials favour is only noted. The precursor was also run by itself, on the steps that all its cycles on this face share, and once more with its metal's carbides, nitrides, oxides and phosphides free to grow and one atomic layer of the film within reach. Any carbon of its own can also become graphite, with no barrier, in a third such run, and in no other. In those three its own O, and its N except on a nitride, are crowded as its other fragments are. No other solid has a surface of its own, so the model can miss the growth of an oxide that ends a real window. The cycles ended sooner only where they repeated exactly, or were very slow to integrate. Any others are marked as still changing if their deposit varied by over 5% plus 0.005 atoms a nm² in the last 30, unless they swing. A swing's mean can depend on the time steps. The metal and each calculated compound of the film's two elements can grow, with no barrier to nucleation or to mixing, though a bare metal atom reaches a compound only through its pure solid, and one atomic layer of the earlier film can react in each cycle, or in the whole of a reactant's run by itself. Many windows rest on that depth. Si or B that nothing takes up stays adsorbed, so its dose limits itself by assumption. Bare foreign adatoms that are under 1e-20 a site name no solid, unless the face also holds islands of them, or bare carbon chains.", "crowding": "A fragment's binding weakens as in DFT's layers of it, or of one with the same two or more atoms other than H, and steeply beyond the densest, which a small cell can make too sharp for a large ligand. Any other, and NH3, is raised by the layer's spreading pressure times its van der Waals footprint, and if it's volatile by at most its binding. Any attraction in DFT's layers is left out, unless single atoms gather into islands. A gas with a calculated vapour pressure counts as volatile above 1e-4 Pa, a sharp switch that can itself start or stop the growth. Only this cycle's own layers lend their curves, so another cycle on this face may crowd the same fragment differently. A molecule that may lie on top of the layer takes almost no room, so one that evaporates slowly can pile up past a layer. A metal complex's saddle is raised as its reactants are, and any other by the mean of its two sides. There are no hydrogen bonds between unlike species, so NH3 and H2O are hindered too much. In 5678 of our rev-vdW-DF2 calculations of a fragment or a saddle in a layer of another, made after this rule was chosen, the mean rise was 0.52 eV, and 0.80 eV by this rule, whose mean error was 0.50 eV (77% of the rises' mean size). 40% of those layers were of O, CO, Cl or F, and 75% on pure metals. A full layer can jam, since a step's products need their whole size in it, which can give a false lack of growth. Growth can be very sensitive to those sizes: making one residue 7% smaller cut one cycle's a hundredfold, and giving fragments that differ only in H their own sizes, in place of one, moved some onsets by over 200 K, in several functionals alike. The model also assumes that H crowds only H, that bare metal atoms crowd only each other, that a co-reactant's own O, N, halogen, Si, B, Al or Zn species crowd only each other (but for O beside a halide or oxide precursor), and that all the rest crowd each other. In DFT's layers those groups do crowd each other. The assumption stands in for a real layer's defects and for reactions on top of it, so the groups' amounts can add up to more than a real face holds. One further run has a single group. Where a layer was calculated in two cells, and its lone fragment binds more strongly in the wider one than in the narrower, that gain is left out, as is any smaller repulsion."}, "checks_against_measurements": ["This model missed our pass mark against published processes (70% of each outcome right, and temperatures within 50 K, better than guessing their median and 75% in order). So did an earlier version, whose cases guided its changes. It ran at its own doses, on flat faces, and is fitted to no case, but wasn't built blind to any. Growth counted, self-limited or not, at any temperature that the paper tried, unless one foreign solid stayed favoured. The figures are rev-vdW-DF2's. Its new cases are too few for a pass. Of 6 processes that grew the metal, it grew it in 3, but all of those are just old cases with one more dose. In 6 that grew an oxide or a nitride, it grew no metal, but nothing else either. For 7 precursors, its temperatures of decomposition were a mean 219 K from the published ones (42% of the absolute temperature; +162 K with its sign), or 120 K (23%; +40 K) if their carbon can become graphite, against 85 K for guessing their median. Many of the published ones are only upper bounds, and one is disputed. On the old cases, which are no test of the changes, it grew the metal in 19 of the 24 that did (RPBE in 4, and rev-vdW-DF2 in 2 if every adsorbate crowds every other), and wrongly in 3 of the 11 that didn't. It was off by 78 K (16%; +58 K) in 18 lowest reported temperatures of growth, against 47 K for guessing, and by 267 K (50%; +255 K) in 8 of decomposition, or 126 K (24%; +37 K) with graphite, against 86 K. Temperatures outside 50 to 650 °C count as those ends, and without graphite 9 of the 15 precursors didn't decompose below 650 °C. Most of the processes that grew the metal burn the ligands of Ru, Rh or Ir, and none confirms the model's growth from a chloride, or of a silicide or an aluminide.", "Against the tabulated enthalpies of 26 whole reactions of 12 precursors (halides, carbonyls and RuO₄), for each molecule of precursor, the mean absolute error was 1.57 eV (47% of the mean size) in rev-vdW-DF2, 1.59 (47%) in r²SCAN+rVV10, 1.94 (57%) in optB88-vdW and 1.76 (52%) in RPBE. Every one was too far uphill in every method, so the methods' spread doesn't show this error. VASP repeated three of them in all but RPBE, and was a further 0.05 to 0.36 eV uphill (2% to 13% of the error). In rev-vdW-DF2, 93 differences between them of over 0.3 eV (5.1 on average) were 15% off, and 95% had the right sign. So rev-vdW-DF2 missed our pass mark (0.5 eV and 15%). For 3 that burn two precursors' ligands, the mean absolute error was 5.53 eV (8.9% of the mean size) in rev-vdW-DF2, 4.46 (7.1%) in r²SCAN+rVV10, 5.67 (9.1%) in optB88-vdW and 4.88 (7.8%) in RPBE. So rev-vdW-DF2 missed our pass mark (the same).", "Against 15 barriers of small molecules on Ru, Rh, Ir and NiAl, derived from measurements (three are those of functionals that match molecular beams, one of them RPBE), the mean absolute error was 0.41 eV (46% of the mean size) in rev-vdW-DF2, 0.50 (55%) in r²SCAN+rVV10, 0.35 (39%) in optB88-vdW and 0.16 (18%) in RPBE. On average rev-vdW-DF2 put the 7 from the gas 0.56 eV (77%) too low, the 5 splittings on the surface 0.29 eV (31%) too low and the 3 recombinations 0.28 eV (22%) too high. In rev-vdW-DF2, 29 differences between them of over 0.2 eV (0.87 on average) were 58% off, and 86% had the right sign. So rev-vdW-DF2 missed our pass mark (0.2 eV and 25%, with differences under 50% off and 85% right in sign). RPBE met it. Trends between faces are barely tested. No measured case had a halogen, a precursor or a large ligand, or was on Mo or a silicide.", "Against 9 binding energies of H, O and small molecules on Ru, Rh and Ir, derived from measurements, the mean absolute error was 0.33 eV (29% of the mean size) in rev-vdW-DF2, 0.49 (43%) in r²SCAN+rVV10, 0.33 (29%) in optB88-vdW and 0.29 (25%) in RPBE. In rev-vdW-DF2, all of them were too strong. RPBE's error is mostly that of NH₃ and two alkanes, which it binds too weakly or not at all. In rev-vdW-DF2, 7 differences between them of over 0.2 eV (0.61 on average) were 25% off, and 100% had the right sign. So rev-vdW-DF2 missed our pass mark (0.2 eV and 25%, with differences under 50% off and 85% right in sign). Trends between faces are barely tested. No measured case had a halogen, a precursor or a large ligand, or was on Mo or a compound."], "this_network": {"fragments": 102, "steps": {"with a saddle": 156, "with no saddle on their lowest proposed path": 1, "with an estimated top": 2, "left out for want of a value": 1}, "layers": 21, "left_out": ["Ru(acac)2(CO)2* + H* → Ru(acac)(CO)2* + Hacac*"]}, "how_steps_are_given": "Each functional's list is the reaction energy and the barrier (electronic, in eV), and log10 of the rate constant per second at 200, 300 and 400 °C. All are for the bare face, and count from reactants that lie apart, so crowding changes them. A rate is the constant times each reactant's coverage, and a landing's is for one site at its dose's pressure. The bonds and the prefactor are rev-vdW-DF2's, and the prefactor goes with the electronic barrier at 300 °C. The lists of fastest steps rank only scissions, chosen transfers and desorption, and not additions or most other reverse steps, which may be faster.", "cycle": {"simulation": "rev-vdW-DF2's at 400 °C", "outcome": "no growth of RuSi, with solid C favoured", "route": "A closed route for one unit of film, which doesn't run at any useful rate. It's pieced together from the commonest steps in any of that simulation's cycles, with a preference for taking up a co-reactant and for ordinary by-products.", "net": {"reaction": "Ru(acac)2(CO)2(g) + SiH3N(CH3)2(g) → RuSi(s) + 4/5 CH2CCCCH2(g) + CH3NCH2(g) + 2 CH3CHO(g) + 4 CO(g) + 17/5 H2(g)", "electronic energy, and free energy at 200, 300 and 400 °C with each gas at 1 bar, in eV": {"rev-vdW-DF2": [9.11, 1.45, 0.08, -1.28], "r²SCAN+rVV10": [10.06, 2.41, 1.04, -0.33], "optB88-vdW": [9.26, 1.6, 0.24, -1.13], "RPBE": [7.33, -0.33, -1.69, -3.06]}, "agreement": "The functionals disagree on the sign at 300 °C, where they differ by up to 2.73 eV, or 358% of its mean size.", "by_other_methods": {"about": "Enthalpy at 298 K, partly from measurement. The gases and the solid's free atoms are in each method, in Gaussians, with rev-vdW-DF2's vibrations. The atoms condense by their elements' measured enthalpies of sublimation (CRC Handbook, 2000), and a compound forms from its elements in rev-vdW-DF2. It has no spin–orbit coupling, whose lowering of a heavy atom would put deposition further downhill. No rate or simulation uses it. Against the tabulated enthalpies of 12 reductions of gaseous halides and oxides by H₂, the mean absolute error was 0.46 eV (20% of the mean size) in ωB97M-V, 0.55 (23%) in ωB97M(2) and 0.35 (15%) in CCSD(T). So ωB97M-V missed our pass mark (0.5 eV and 15%). On the 26 reactions by which the slabs' methods were checked, the mean absolute error was 0.72 eV (21% of the mean size) in ωB97M-V, 0.85 (25%) in ωB97M(2) and 0.32 (9.4%) in CCSD(T). On the 3 that burn ligands, the mean absolute error was 1.68 eV (2.7% of the mean size) in ωB97M-V, 1.68 (2.7%) in ωB97M(2) and 0.32 (2.1%) in CCSD(T) (on the 1 that gave a value). No scored case had Rh or Ir.", "enthalpy_at_25_°C_eV": {"CCSD(T)": 6.82, "ωB97M-V": 6.96, "ωB97M(2)": 7.57}}}, "doses": [{"dose": "Ru(acac)2(CO)2", "sum": "Ru(acac)2(CO)2(g) + Si* → RuSi(s) + 2 CH3CHO(g) + 4/5 CH2CC* + 4 CO(g) + 11/5 H2(g) + 4/5 C2*", "steps": [{"step": "Ru(acac)2(CO)2(g) → Ru(acac)2(CO)2*", "rev-vdW-DF2": [-1.09, 0.0, 3.6, 3.6, 2.7], "r²SCAN+rVV10": [-1.26, 0.0, 3.6, 3.6, 3.6], "optB88-vdW": [-1.13, 0.0, 3.6, 3.6, 3.0], "RPBE": [1.85, 1.85, -25.3, -21.8, -19.3]}, {"step": "Ru(acac)2(CO)2* → Ru(acac)2(CO)* + CO*", "rev-vdW-DF2": [-1.33, 0.41, 9.3, 10.1, 10.6], "r²SCAN+rVV10": [-1.46, 0.31, 10.3, 11.0, 11.4], "optB88-vdW": [-1.29, 0.35, 9.9, 10.6, 11.1], "RPBE": [-1.51, 0.19, 11.6, 12.0, 12.3], "log10_prefactor": 13.7}, {"step": "Ru(acac)2(CO)* → Ru(acac)(CO)* + acac*", "rev-vdW-DF2": [-0.33, 0.38, 9.0, 9.6, 10.1], "r²SCAN+rVV10": [-0.29, 0.51, 7.6, 8.5, 9.1], "optB88-vdW": [-0.29, 0.32, 9.6, 10.1, 10.5], "RPBE": [-0.09, 0.47, 8.1, 8.8, 9.4], "log10_prefactor": 13.0}, {"step": "Ru(acac)(CO)* → Ru(acac)* + CO*", "rev-vdW-DF2": [0.49, 0.9, 4.2, 5.9, 7.0], "r²SCAN+rVV10": [0.55, 1.03, 2.8, 4.7, 6.1], "optB88-vdW": [0.45, 0.81, 5.1, 6.7, 7.7], "RPBE": [-0.34, 0.42, 9.2, 10.1, 10.6], "log10_prefactor": 13.7}, {"step": "Ru(acac)* → Ru(CH3C(O)CC(CH3)O)* + H*", "rev-vdW-DF2": [0.1, 0.99, 3.3, 4.8, 5.9], "r²SCAN+rVV10": [0.12, 1.11, 2.1, 3.8, 5.1], "optB88-vdW": [0.28, 1.03, 2.8, 4.4, 5.6], "RPBE": [0.83, 1.64, -3.6, -0.9, 1.1], "log10_prefactor": 13.5}, {"step": "Ru(CH3C(O)CC(CH3)O)* → Ru* + CH3C(O)CC(CH3)O*", "rev-vdW-DF2": [0.54, 5.3, 6.6, 7.5], "r²SCAN+rVV10": [0.51, 0.7, 4.9, 6.2, 7.1], "optB88-vdW": [0.28, 0.36, 8.4, 9.1, 9.6], "RPBE": [0.32, 0.63, 5.6, 6.8, 7.6], "log10_prefactor": 12.3}, {"step": "acac* → CH3C(O)CC(CH3)O* + H*", "rev-vdW-DF2": [-0.08, 0.59, 8.6, 9.5, 10.1], "r²SCAN+rVV10": [0.0, 0.64, 8.0, 9.0, 9.7], "optB88-vdW": [-0.17, 0.62, 8.2, 9.2, 9.9], "RPBE": [-0.27, 0.44, 10.2, 10.8, 11.3], "log10_prefactor": 14.7}, {"step": "CH3C(O)CC(CH3)O* → CH3C(C)O* + CH3CO*", "times": "2", "rev-vdW-DF2": [0.5, 1.01, 2.0, 3.8, 5.0], "r²SCAN+rVV10": [0.52, 0.99, 2.2, 3.9, 5.1], "optB88-vdW": [0.61, 1.16, 0.3, 2.4, 3.8], "RPBE": [0.81, 1.55, -3.8, -1.0, 0.9], "log10_prefactor": 12.6}, {"step": "CH3C(C)O* → CH3CC* + O*", "times": "2", "rev-vdW-DF2": [0.02, 0.78, 5.3, 6.7, 7.7], "r²SCAN+rVV10": [-0.2, 0.67, 6.5, 7.7, 8.6], "optB88-vdW": [0.12, 0.88, 4.3, 5.9, 7.0], "RPBE": [0.18, 0.9, 4.0, 5.7, 6.8], "log10_prefactor": 13.6}, {"step": "CH3CC* → CH2CC* + H*", "times": "2", "rev-vdW-DF2": [0.5, 1.27, 0.4, 2.5, 3.9], "r²SCAN+rVV10": [0.56, 1.37, -0.7, 1.6, 3.2], "optB88-vdW": [0.47, 1.31, 0.0, 2.1, 3.6], "RPBE": [0.55, 1.43, -1.3, 1.1, 2.7], "log10_prefactor": 13.6}, {"step": "CH2CC* → CH2C* + C*", "times": "6/5", "rev-vdW-DF2": [0.08, 1.48, -3.0, -0.3, 1.6], "r²SCAN+rVV10": [-0.04, 1.4, -2.2, 0.3, 2.1], "optB88-vdW": [0.13, 1.59, -4.2, -1.3, 0.7], "RPBE": [0.53, 1.86, -7.1, -3.7, -1.3], "log10_prefactor": 12.6}, {"step": "CH2C* → CHC* + H*", "times": "6/5", "rev-vdW-DF2": [0.85, 1.44, -0.5, 2.0, 3.7], "r²SCAN+rVV10": [0.84, 1.44, -0.5, 2.0, 3.7], "optB88-vdW": [0.92, 1.54, -1.6, 1.1, 2.9], "RPBE": [0.91, 1.51, -1.3, 1.3, 3.2], "log10_prefactor": 14.6}, {"step": "CHC* → C2* + H*", "times": "6/5", "rev-vdW-DF2": [0.86, 1.57, -2.7, 0.1, 2.0], "r²SCAN+rVV10": [0.96, 1.71, -4.2, -1.2, 0.9], "optB88-vdW": [0.74, 1.4, -0.9, 1.5, 3.2], "RPBE": [0.86, 1.6, -3.0, -0.2, 1.7], "log10_prefactor": 13.8}, {"step": "CH3CO* + H* → CH3CHO*", "times": "2", "rev-vdW-DF2": [0.16, 0.52, 6.7, 7.7, 8.4], "r²SCAN+rVV10": [0.18, 0.5, 6.9, 7.8, 8.5], "optB88-vdW": [0.0, 0.55, 6.3, 7.4, 8.1], "RPBE": [0.1, 0.52, 6.7, 7.7, 8.4], "log10_prefactor": 12.2}, {"step": "CH3CHO* → CH3CHO(g)", "times": "2", "rev-vdW-DF2": [0.74, 0.74, 10.7, 11.9, 12.8], "r²SCAN+rVV10": [0.81, 0.81, 10.0, 11.4, 12.3], "optB88-vdW": [0.85, 0.85, 9.6, 11.0, 11.9], "RPBE": [-0.07, 0.0, 13.0, 13.1, 13.1], "log10_prefactor": 18.5}, {"step": "C2* → 2 C*", "times": "2/5", "note": "Its top isn't a converged saddle, but is held where a learned potential's was.", "rev-vdW-DF2": [0.04, -0.1, 2.1, 3.7], "r²SCAN+rVV10": [-0.17, 1.29, -0.5, 1.9, 3.5], "optB88-vdW": [0.14, 1.34, -1.0, 1.4, 3.1], "RPBE": [0.55, 1.57, -3.5, -0.6, 1.4], "log10_prefactor": 13.2}, {"step": "C* + O* → CO*", "times": "2", "rev-vdW-DF2": [-0.97, 1.85, -6.1, -2.7, -0.3], "r²SCAN+rVV10": [-0.8, 2.07, -8.4, -4.6, -1.9], "optB88-vdW": [-0.95, 1.83, -5.9, -2.5, -0.1], "RPBE": [-1.68, 1.66, -4.0, -1.0, 1.2], "log10_prefactor": 13.6}, {"step": "CO* → CO(g)", "times": "4", "rev-vdW-DF2": [1.77, 1.77, -2.3, 0.8, 3.0], "r²SCAN+rVV10": [1.87, 1.87, -3.4, -0.1, 2.2], "optB88-vdW": [1.72, 1.72, -1.7, 1.3, 3.4], "RPBE": [1.4, 1.4, 1.7, 4.1, 5.7], "log10_prefactor": 16.4}, {"step": "2 H* → H2*", "times": "11/5", "rev-vdW-DF2": [0.1, 0.2, 10.9, 11.2, 11.5], "r²SCAN+rVV10": [0.07, 0.17, 11.2, 11.5, 11.7], "optB88-vdW": [0.12, 0.24, 10.4, 10.8, 11.2], "RPBE": [0.05, 0.16, 11.3, 11.6, 11.8], "log10_prefactor": 12.9}, {"step": "H2* → H2(g)", "times": "11/5", "rev-vdW-DF2": [0.35, 0.35, 11.5, 12.1, 12.4], "r²SCAN+rVV10": [0.48, 0.48, 10.1, 10.9, 11.4], "optB88-vdW": [0.26, 0.26, 12.5, 12.8, 13.1], "RPBE": [0.13, 0.13, 13.0, 13.1, 13.1], "log10_prefactor": 15.1}, {"step": "Ru* → Ru(s)", "reaction_energy_eV": {"rev-vdW-DF2": -1.86, "r²SCAN+rVV10": -1.65, "optB88-vdW": -1.77, "RPBE": -1.63}}, {"step": "Ru(s) + Si* → RuSi(s)", "reaction_energy_eV": {"rev-vdW-DF2": -1.31, "r²SCAN+rVV10": -1.58, "optB88-vdW": -1.2, "RPBE": -1.47}}]}, {"dose": "SiH3N(CH3)2", "sum": "SiH3N(CH3)2(g) + 4/5 CH2CC* + 4/5 C2* → 4/5 CH2CCCCH2(g) + CH3NCH2(g) + 6/5 H2(g) + Si*", "steps": [{"step": "SiH3N(CH3)2(g) → SiH3N(CH3)2*", "rev-vdW-DF2": [-2.11, 0.0, 5.0, 4.9, 4.9], "r²SCAN+rVV10": [-2.32, 0.0, 5.0, 4.9, 4.9], "optB88-vdW": [-1.94, 0.0, 5.0, 4.9, 4.9], "RPBE": [-0.89, 0.0, 5.0, 4.9, 4.9]}, {"step": "SiH3N(CH3)2* → SiH2N(CH3)2* + H*, with no saddle by assumption", "note": "Many starts of SiH3N(CH3)2* fell apart as they relaxed on the learned potential PET-MAD, so the simulation lets it split and rejoin with no saddle, beside any path that has one. DFT didn't test that.", "reaction_energy_eV": {"rev-vdW-DF2": -0.07, "r²SCAN+rVV10": -0.03, "optB88-vdW": -0.1, "RPBE": -0.06}}, {"step": "SiH2N(CH3)2* → SiHN(CH3)2* + H*", "rev-vdW-DF2": [0.17, 0.48, 9.1, 9.9, 10.5], "r²SCAN+rVV10": [0.23, 0.59, 8.0, 9.0, 9.7], "optB88-vdW": [0.16, 0.49, 9.0, 9.9, 10.5], "RPBE": [0.18, 0.51, 8.8, 9.7, 10.3], "log10_prefactor": 14.2}, {"step": "SiHN(CH3)2* → SiN(CH3)2* + H*", "rev-vdW-DF2": [0.06, 0.4, 11.3, 11.9, 12.4], "r²SCAN+rVV10": [-0.03, 0.36, 11.7, 12.3, 12.7], "optB88-vdW": [0.17, 0.53, 9.9, 10.8, 11.4], "RPBE": [-0.24, 0.12, 13.0, 13.1, 13.1], "log10_prefactor": 15.4}, {"step": "SiN(CH3)2* → N(CH3)2* + Si*", "rev-vdW-DF2": [1.07, 1.23, -0.7, 1.5, 3.1], "r²SCAN+rVV10": [1.48, -3.3, -0.6, 1.3], "optB88-vdW": [1.01, 1.1, 0.7, 2.7, 4.1], "RPBE": [1.55, 1.55, -4.1, -1.2, 0.8], "log10_prefactor": 12.4}, {"step": "N(CH3)2* → CH3NCH2* + H*", "rev-vdW-DF2": [0.12, 0.7, 6.3, 7.4, 8.2], "r²SCAN+rVV10": [0.13, 0.69, 6.5, 7.6, 8.3], "optB88-vdW": [0.24, 0.87, 4.6, 6.0, 7.0], "RPBE": [0.3, 0.89, 4.4, 5.8, 6.9], "log10_prefactor": 13.6}, {"step": "CH3NCH2* → CH3NCH2(g)", "rev-vdW-DF2": [1.27, 1.27, 5.5, 7.7, 9.2], "r²SCAN+rVV10": [1.37, 1.37, 4.4, 6.8, 8.4], "optB88-vdW": [1.24, 1.24, 5.9, 8.0, 9.4], "RPBE": [0.24, 0.24, 13.0, 13.1, 13.1], "log10_prefactor": 18.8}, {"step": "C2* + H* → CHC*", "times": "4/5", "rev-vdW-DF2": [-0.86, 0.71, 5.2, 6.5, 7.4], "r²SCAN+rVV10": [-0.96, 0.75, 4.8, 6.1, 7.1], "optB88-vdW": [-0.74, 0.66, 5.7, 6.9, 7.7], "RPBE": [-0.86, 0.74, 4.8, 6.2, 7.1], "log10_prefactor": 12.7}, {"step": "CHC* + H* → CH2C*", "times": "4/5", "rev-vdW-DF2": [-0.85, 0.59, 6.3, 7.4, 8.2], "r²SCAN+rVV10": [-0.84, 0.6, 6.2, 7.3, 8.1], "optB88-vdW": [-0.92, 0.62, 5.9, 7.1, 7.9], "RPBE": [-0.91, 0.6, 6.2, 7.3, 8.1], "log10_prefactor": 12.6}, {"step": "CH2CC* + CH2C* → CH2CCCCH2*", "times": "4/5", "rev-vdW-DF2": [0.22, 1.02, 2.4, 4.2, 5.6], "r²SCAN+rVV10": [0.19, 1.1, 1.5, 3.5, 5.0], "optB88-vdW": [0.29, 1.03, 2.2, 4.1, 5.5], "RPBE": [0.34, 1.01, 2.5, 4.3, 5.6], "log10_prefactor": 13.2}, {"step": "CH2CCCCH2* → CH2CCCCH2(g)", "times": "4/5", "rev-vdW-DF2": [2.5, 2.5, -6.6, -2.1, 1.1], "r²SCAN+rVV10": [2.78, 2.78, -9.6, -4.6, -1.1], "optB88-vdW": [2.29, 2.29, -4.4, -0.3, 2.6], "RPBE": [0.91, 0.91, 10.3, 11.8, 12.9], "log10_prefactor": 19.9}, {"step": "2 H* → H2*", "times": "6/5", "values": "as above"}, {"step": "H2* → H2(g)", "times": "6/5", "values": "as above"}]}]}, "competing_reactions": {"fastest_steps_of_each_reactant_and_ligand": {"Ru(acac)2(CO)2*": [{"step": "Ru(acac)2(CO)2* → Ru(acac)2(CO)2(g)", "rev-vdW-DF2": [1.09, 1.09, 10.6, 12.6, 13.1], "r²SCAN+rVV10": [1.26, 1.26, 8.7, 11.1, 12.6], "optB88-vdW": [1.13, 1.13, 10.2, 12.3, 13.1], "RPBE": [-1.85, 0.0, 13.0, 13.1, 13.1], "log10_prefactor": 22.2}, {"step": "Ru(acac)2(CO)2* → Ru(acac)2(CO)* + CO*", "values": "as above"}, {"step": "Ru(acac)2(CO)2* → Ru(acac)(CO)2* + acac*", "note": "Its top is the highest of several saddles.", "rev-vdW-DF2": [-1.58, 0.88, 5.0, 6.6, 7.7], "r²SCAN+rVV10": [-1.62, 0.71, 6.9, 8.1, 9.0], "optB88-vdW": [-1.49, 0.87, 5.1, 6.7, 7.8], "RPBE": [-1.36, 0.87, 5.2, 6.7, 7.8], "log10_prefactor": 14.4}], "SiH3N(CH3)2*": [{"step": "SiH3N(CH3)2* → SiH2N(CH3)2* + H*, with no saddle by assumption", "values": "as above"}, {"step": "SiH3N(CH3)2* → SiH2N(CH3)2* + H*", "rev-vdW-DF2": [-0.07, 0.13, 12.0, 12.2, 12.3], "r²SCAN+rVV10": [-0.03, 0.17, 11.6, 11.9, 12.1], "optB88-vdW": [-0.1, 0.11, 12.3, 12.4, 12.5], "RPBE": [-0.06, 0.16, 11.8, 12.0, 12.1], "log10_prefactor": 13.4}, {"step": "SiH3N(CH3)2* → N(CH3)2* + SiH3*", "rev-vdW-DF2": [0.64, 1.11, 2.0, 4.0, 5.4], "r²SCAN+rVV10": [0.72, 1.15, 1.6, 3.6, 5.1], "optB88-vdW": [0.55, 1.02, 2.9, 4.8, 6.0], "RPBE": [0.62, 1.11, 2.0, 4.0, 5.4], "log10_prefactor": 13.7}, {"step": "SiH3N(CH3)2* → SiH3N(CH3)2(g)", "rev-vdW-DF2": [2.11, 2.11, -3.1, 0.7, 3.4], "r²SCAN+rVV10": [2.32, 2.32, -5.4, -1.2, 1.8], "optB88-vdW": [1.94, 1.94, -1.3, 2.2, 4.6], "RPBE": [0.89, 0.89, 10.0, 11.5, 12.5], "log10_prefactor": 19.3}], "acac*": [{"step": "acac* → CH3C(O)CC(CH3)O* + H*", "values": "as above"}], "CO*": [{"step": "CO* → CO(g)", "values": "as above"}, {"step": "CO* → C* + O*", "rev-vdW-DF2": [0.97, 2.82, -17.4, -12.3, -8.6], "r²SCAN+rVV10": [0.8, 2.87, -17.9, -12.6, -9.0], "optB88-vdW": [0.95, 2.78, -16.9, -11.9, -8.3], "RPBE": [1.68, 3.33, -22.9, -16.8, -12.5], "log10_prefactor": 12.5}]}, "the_precursor_alone": {"about": "One dose and purge of the precursor on the clean face at 400 °C, in rev-vdW-DF2's simulation.", "gases_given_off_less_taken_up_per_nm2": {"H2(g)": 3.0, "CO(g)": 0.92, "Ru(acac)2(CO)2(g)": -0.44, "C2H2(g)": 0.033, "CH3CHO(g)": 0.03}, "left_on_each_nm2": {"C2*": 1.9, "O*": 1.7, "C*": 0.39}, "one_of_its_routes": "3 RuSi(s) + Ru(acac)2(CO)2(g) → Ru4Si3(s) + 2 CO(g) + 7 H2(g) + 5 C2* + 4 O*", "steps": [{"step": "Ru(acac)2(CO)2(g) → Ru(acac)2(CO)2*", "values": "as above"}, {"step": "Ru(acac)2(CO)2* → Ru(acac)2(CO)* + CO*", "values": "as above"}, {"step": "Ru(acac)2(CO)* → Ru(acac)(CO)* + acac*", "values": "as above"}, {"step": "Ru(acac)(CO)* → Ru(acac)* + CO*", "values": "as above"}, {"step": "Ru(acac)* → Ru(CH3C(O)CC(CH3)O)* + H*", "values": "as above"}, {"step": "Ru(CH3C(O)CC(CH3)O)* → Ru* + CH3C(O)CC(CH3)O*", "values": "as above"}, {"step": "acac* → CH3C(O)CC(CH3)O* + H*", "values": "as above"}, {"step": "CH3C(O)CC(CH3)O* → CH3CCC(CH3)O* + O*", "times": "2", "rev-vdW-DF2": [-0.03, 1.03, 2.1, 3.8, 5.1], "r²SCAN+rVV10": [-0.16, 0.92, 3.2, 4.8, 5.9], "optB88-vdW": [0.05, 1.18, 0.5, 2.5, 4.0], "RPBE": [0.46, 1.62, -4.2, -1.3, 0.7], "log10_prefactor": 12.9}, {"step": "CH3CCC(CH3)O* → CH3C(O)CCCH2* + H*", "times": "2", "rev-vdW-DF2": [0.38, 0.73, 6.2, 7.3, 8.1], "r²SCAN+rVV10": [0.28, 0.63, 7.2, 8.2, 8.9], "optB88-vdW": [0.54, 0.92, 4.2, 5.7, 6.8], "RPBE": [0.58, 0.93, 4.1, 5.6, 6.7], "log10_prefactor": 13.8}, {"step": "CH3C(O)CCCH2* → CH3CCCCH2* + O*", "times": "2", "rev-vdW-DF2": [0.41, 1.15, 1.4, 3.5, 4.9], "r²SCAN+rVV10": [0.35, 1.17, 1.2, 3.3, 4.8], "optB88-vdW": [0.39, 1.1, 2.0, 4.0, 5.4], "RPBE": [0.72, 0.8, 3.0, 4.5], "log10_prefactor": 13.6}, {"step": "CH3CCCCH2* → CH2CCCCH2* + H*", "times": "2", "rev-vdW-DF2": [0.32, 0.78, 5.7, 6.9, 7.8], "r²SCAN+rVV10": [0.28, 0.78, 5.7, 6.9, 7.8], "optB88-vdW": [0.38, 0.89, 4.5, 6.0, 7.0], "RPBE": [0.49, 0.94, 4.0, 5.5, 6.6], "log10_prefactor": 13.8}, {"step": "CH2CCCCH2* → CH2CC* + CH2C*", "times": "2", "rev-vdW-DF2": [-0.22, 0.8, 5.4, 6.8, 7.9], "r²SCAN+rVV10": [-0.19, 0.91, 4.2, 5.9, 7.0], "optB88-vdW": [-0.29, 0.74, 6.0, 7.4, 8.3], "RPBE": [-0.34, 0.67, 6.8, 8.0, 8.9], "log10_prefactor": 13.9}, {"step": "CH2CC* → CH2C* + C*", "times": "2", "values": "as above"}, {"step": "CH2C* → CHC* + H*", "times": "4", "values": "as above"}, {"step": "CHC* → C2* + H*", "times": "4", "values": "as above"}, {"step": "CO* → CO(g)", "times": "2", "values": "as above"}, {"step": "2 C* → C2*", "note": "Its top isn't a converged saddle, but is held where a learned potential's was.", "rev-vdW-DF2": [-0.04, 0.5, 2.7, 4.3], "r²SCAN+rVV10": [0.17, 1.46, -2.1, 0.6, 2.5], "optB88-vdW": [-0.14, 1.2, 0.7, 2.9, 4.4], "RPBE": [-0.55, 1.02, 2.6, 4.4, 5.7], "log10_prefactor": 13.4}, {"step": "2 H* → H2*", "times": "7", "values": "as above"}, {"step": "H2* → H2(g)", "times": "7", "values": "as above"}, {"step": "Ru* → Ru(s)", "values": "as above"}, {"step": "4 RuSi(s) → Ru4Si3(s) + Si*", "times": "3/4", "reaction_energy_eV": {"rev-vdW-DF2": 1.35, "r²SCAN+rVV10": 1.62, "optB88-vdW": 1.16, "RPBE": 1.5}}, {"step": "4/3 Ru(s) + Si* → 1/3 Ru4Si3(s)", "times": "3/4", "reaction_energy_eV": {"rev-vdW-DF2": -1.29, "r²SCAN+rVV10": -1.57, "RPBE": -1.47}}]}, "by_thermodynamics": {"about": "Each reactant's most favourable overall reaction by itself or with the film, whatever its rate, among the calculated solids and this network's gases, by rev-vdW-DF2's free energy at 300 °C.", "Ru(acac)2(CO)2": {"reaction": "3 RuSi(s) + Ru(acac)2(CO)2(g) → 3 SiO2(s) + 4 Ru(s) + 17/2 C(s) + 7/2 CH4(g)", "electronic energy, and free energy at 200, 300 and 400 °C with each gas at 1 bar, in eV": {"rev-vdW-DF2": [-14.03, -14.71, -14.82, -14.9], "r²SCAN+rVV10": [-14.94, -15.63, -15.73, -15.82], "optB88-vdW": [-15.09, -15.77, -15.88, -15.97], "RPBE": [-11.25, -11.94, -12.04, -12.13]}, "agreement": "The functionals agree on the sign at 300 °C, where they differ by up to 3.84 eV, or 26% of its mean size."}, "SiH3N(CH3)2": {"reaction": "1/2 RuSi(s) + SiH3N(CH3)2(g) → 1/4 Ru2Si3(s) + 1/4 Si3N4(s) + 1/2 H2(g) + 2 CH4(g)", "electronic energy, and free energy at 200, 300 and 400 °C with each gas at 1 bar, in eV": {"rev-vdW-DF2": [-3.24, -3.9, -4.04, -4.17], "r²SCAN+rVV10": [-3.5, -4.17, -4.3, -4.44], "optB88-vdW": [-3.28, -3.95, -4.08, -4.22], "RPBE": [-3.0, -3.67, -3.81, -3.94]}, "agreement": "The functionals agree on the sign at 300 °C, where they differ by up to 0.49 eV, or 12% of its mean size."}}, "decomposition_in_the_gas": {"method": "Single points in Gaussian bases in our DFT code, on PBE0-D3(BJ) structures, for the single steps that a search with the learned potential OrbMol-v2 found likeliest. Saddles have transition-state theory's rates, and bonds that break without one a ceiling, from rejoining at every collision. The rates are for 10 Pa of the vapour in 100 Pa of N2, and are forward ones alone, so less is lost where the products rejoin. Surfaces, chains and routes of several steps aren't counted, and can be far faster. Against 5 measured rates of silanes' and aluminium alkyls' eliminations at high pressure, the rates were off by a mean factor of 18.1 in ωB97M-V, 19.8 in PBE0-D3(BJ) and 86.0 in r²SCAN-D4. As free-energy barriers, in ωB97M-V, 8 differences between them of over 0.2 eV (0.68 on average) were 29% off, and 100% had the right sign. So ωB97M-V missed our pass mark (tenfold, with differences under 50% off and 85% right in sign). No transition metal's rate was checked, nor the slowing at low pressure. These rates aren't in the simulation.", "Ru(acac)2(CO)2": {"fastest_at_400_°C": "Ru(acac)2(CO)2 → Ru(acac)2(CO) + CO", "log10 of a ceiling on the calculated channels' forward rate per second at 200, 300 and 400 °C": {"ωB97M-V": [0.8, 3.8, 5.8], "PBE0-D3(BJ)": [-1.2, 2.2, 4.5], "r²SCAN-D4": [-3.8, 0.0, 2.6], "ωB97M(2)": [-1.1, 2.2, 4.6], "CCSD(T)": [-0.4, 2.8, 5.1]}}, "SiH3N(CH3)2": {"fastest_at_400_°C": "SiH3N(CH3)2 → SiHN(CH3)2 + H2", "log10 of the calculated channels' forward rate per second at 200, 300 and 400 °C": {"ωB97M-V": [-14.8, -9.8, -6.3], "PBE0-D3(BJ)": [-13.4, -8.7, -5.3], "r²SCAN-D4": [-12.9, -8.3, -4.9], "ωB97M(2)": [-15.8, -10.6, -7.0], "CCSD(T)": [-15.0, -10.0, -6.5]}}}}, "simulated_growth": {"about": "Simulated every 25 °C. Growth is the metal's atoms a nm² in the last cycle, and counts from 0.15. It's unlimited, as in chemical vapour deposition, if it's over 30 or if a dose of the precursor by itself still deposits over a quarter as much after 200 to 1,900 s of it, on the shared steps, which lack any traps or routes that this cycle's add. That deposit may then still be changing, by tenfold or more. What one reactant deposits otherwise is named at about that share, and etching is a net loss of the metal. Such rates assume an endless supply of gas. Self-limited growth needn't be saturated, since the cycle may clear the residues that stop a reactant by itself. A window is where growth is self-limited, the metal's share of the deposit is within 9 at.% of the film's, the precursor doesn't go on depositing with its residues, and no foreign solid is named. One is named only if it's favoured at the end of every dose (in unlimited growth, of the precursor's), among the elements and the incomplete set of compounds, nearly all binary, that were calculated. The face also has to hold over one atom a nm² of each of its foreign elements, even if only in whole ligands, so a solid may be favoured within a window too. Of several, the one that gains most for each of its atoms is named, though another may be more stable. All four functionals put every checked deposition from a halide, a carbonyl or RuO4 too far uphill, by about half of its enthalpy's mean size, so a lack of growth, or etching, may be false even where they agree.", "doubt": "The precursor's carbon has no sink in the model's main runs, so any that stays shuts the face, and limits the growth by assumption. A lack of deposition by the precursor alone, or a window's upper end, is therefore no sign that it's stable. In the other limit, if its carbon can also become graphite with no barrier, which may be too easy, the precursor alone still stops up to 650 °C in rev-vdW-DF2. Other residues, or fragments that don't reach bare C, can still shut the face, so that is no sign of stability either. Near or below the simulated amounts of O*, DFT's layers rebuild the face or react, so their saturation is unsure, and a real face may go on reacting.", "rev-vdW-DF2": {"outcomes": {"50 to 75 °C": "no growth of RuSi, with solid SiO2 favoured", "100 to 125 °C": "no growth of RuSi, with solid C favoured", "150 to 225 °C": "no growth of RuSi, with solid SiO2 favoured", "250 to 300 °C": "no growth of RuSi, with solid C favoured", "325 to 350 °C": "no growth of RuSi, with solid SiO2 favoured", "375 to 650 °C": "no growth of RuSi, with solid C favoured"}, "°C": [100, 150, 200, 250, 300, 350, 400], "Ru in a cycle": [0, 0, 0, 0, 0, 0, 0], "Si in a cycle": [0, 0, 0, 0, 0, 0, 0], "Ru from the precursor alone, with no sink for its carbon": [0.0066, 0, 0, 0, 0, 0, 0], "Ru from the precursor alone, if its residues can form solids, and its carbon graphite, with no barrier": [0.0066, 0, 0, 0, 0.01, 0, 0], "C left in broken ligands by its first dose": [4.3, 7.6, 6.7, 8.3, 7.7, 5.7, 4.3], "at_400_°C_where_the_cycles_give_no_growth": {"left_on_each_nm2": {"Si*": 14, "C2*": 3.8, "O*": 0.73, "C*": 0.052}, "most_limiting_step": "C2H2* → C2H2(g), in the dose and purge of SiH3N(CH3)2. Its barrier on the bare face is 1.87 eV. Made ten times faster both ways, it raises the growth a few cycles later from 0.0026 to 0.0058, the most of 3 tried that pile up no residue. Over the last 20 of 200 more cycles the mean growth is 0.032 with that haste, and 0.00099 without."}}, "r²SCAN+rVV10": {"outcomes": {"50 °C": "no growth of RuSi, with solid SiO2 favoured", "75 to 100 °C": "no growth of RuSi, with solid C favoured", "125 to 450 °C": "no growth of RuSi, with solid SiO2 favoured", "475 to 650 °C": "no growth of RuSi, with solid C favoured"}, "°C": [100, 150, 200, 250, 300, 350, 400], "Ru in a cycle": [0, 0, 0, 0, 0, 0, 0], "Si in a cycle": [0.026, 0, 0, 0, 0, 0, 0.0054], "Ru from the precursor alone, with no sink for its carbon": [0, 0, 0, 0, 0, 0, 0], "Ru from the precursor alone, if its residues can form solids, and its carbon graphite, with no barrier": [0, 0, 0, 0, 0.023, 0, 0], "C left in broken ligands by its first dose": [4.6, 5.6, 8.5, 9.0, 8.8, 7.6, 6.2], "at_400_°C_where_the_cycles_give_no_growth": {"left_on_each_nm2": {"Si*": 14, "O*": 3.8, "C2*": 2.5, "CHC*": 0.22}, "most_limiting_step": "C* + O* → CO*, in the dose and purge of SiH3N(CH3)2. Its barrier on the bare face is 2.07 eV. Made ten times faster both ways, it raises the growth a few cycles later from 0.0036 to 0.015, the most of 1 tried that pile up no residue. Over the last 20 of 200 more cycles the mean growth is 0.016 with that haste, and 0.0033 without."}}, "optB88-vdW": {"outcomes": {"50 to 75 °C": "no growth of RuSi, with solid SiO2 favoured", "100 to 175 °C": "no growth of RuSi, with solid C favoured", "200 to 450 °C": "no growth of RuSi, with solid SiO2 favoured", "475 to 650 °C": "no growth of RuSi, with solid C favoured"}, "°C": [100, 150, 200, 250, 300, 350, 400], "Ru in a cycle": [0, 0, 0, 0, 0, 0, 0], "Si in a cycle": [0, 0, 0, 0, 0, 0, 0], "Ru from the precursor alone, with no sink for its carbon": [0, 0, 0, 0, 0, 0, 0], "Ru from the precursor alone, if its residues can form solids, and its carbon graphite, with no barrier": [0, 0, 0.0089, 0, 0.0069, 0.013, 0], "still_changing_in_the_last_cycle": "75 and 450 to 550 °C", "C left in broken ligands by its first dose": [7.2, 7.5, 8.2, 9.0, 9.0, 8.1, 6.5], "at_400_°C_where_the_cycles_give_no_growth": {"left_on_each_nm2": {"Si*": 14, "O*": 3.3, "C2*": 3.0}, "most_limiting_step": "CHC* + H* → C2H2*, in the dose and purge of Ru(acac)2(CO)2. Its barrier on the bare face is 0.82 eV. Made ten times faster both ways, it raises the growth a few cycles later from 0.00061 to 0.00095, the most of 45 tried that pile up no residue. Over the last 20 of 200 more cycles the mean growth is 0.0012 with that haste, and 0.00059 without."}}, "RPBE": {"outcomes": {"50 °C": "no growth of RuSi", "75 to 200 °C": "no growth of RuSi, with solid C favoured", "225 to 650 °C": "no growth of RuSi"}, "°C": [100, 150, 200, 250, 300, 350, 400], "Ru in a cycle": [0, 0, 0, 0, 0, 0, 0], "Si in a cycle": [0, 0, 0, 0, 0, 0, 0], "Ru from the precursor alone, with no sink for its carbon": [0, 0, 0, 0, 0, 0, 0], "Ru from the precursor alone, if its residues can form solids, and its carbon graphite, with no barrier": [0, 0, 0, 0, 0, 0, 0], "C left in broken ligands by its first dose": [0, 0, 0, 0, 0, 0, 0], "at_400_°C_where_the_cycles_give_no_growth": {"left_on_each_nm2": {"Si*": 12}}}, "rev-vdW-DF2, if every adsorbate crowds every other": {"50 °C": "no growth of RuSi", "75 to 100 °C": "no growth of RuSi, with solid C favoured", "125 to 175 °C": "no growth of RuSi, with solid SiO2 favoured", "200 to 225 °C": "no growth of RuSi, with solid C favoured", "250 to 450 °C": "no growth of RuSi, with solid SiO2 favoured", "475 to 650 °C": "no growth of RuSi"}}, "one_simulated_cycle": {"about": "Cycle 100 of rev-vdW-DF2's simulation at 400 °C, on each nm². Only the largest amounts are given.", "doses": [{"dose": "Ru(acac)2(CO)2", "gases_given_off_less_taken_up": {"H2(g)": 0.012, "CO(g)": 0.011}, "left_after_its_purge": {"Si*": 14, "C2*": 3.8, "O*": 0.75}, "change_in_solids": {}}, {"dose": "SiH3N(CH3)2", "gases_given_off_less_taken_up": {"H2(g)": 0.014, "CO(g)": 0.011}, "left_after_its_purge": {"Si*": 14, "C2*": 3.8, "O*": 0.73, "C*": 0.052}, "change_in_solids": {}}]}, "simulated_window_up_to_400_°C": {"rev-vdW-DF2": "none", "r²SCAN+rVV10": "none", "optB88-vdW": "none", "RPBE": "none", "agreement": "No functional has one.", "rev-vdW-DF2, if every adsorbate crowds every other": "none", "rev-vdW-DF2, if the steps whose tops weren't found have no barrier": "none"}}